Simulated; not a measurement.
{"formula": "CaAu8Sn2", "space_group": "Immm", "property": "optical response and colour of a metal", "method": {"name": "r²SCAN", "program": "dft", "known_error": "In our tests on 21 metals, its reflectance near 633 nm missed the measured one by 4 percentage points in the median, but by 19 to 28 in copper, TiN and AuAl₂, and in an earlier test by 38 in VN."}, "notes": ["The spectrum is that of independent particles, without local fields or spin–orbit coupling. The free electrons' damping isn't calculated, but taken as 0.1 eV. The transitions between bands are smeared by 0.1 eV, and their lifetimes, which would smooth peaks and dips, are left out.", "A reflectance is a flat surface's at normal incidence, and the colour is that of its mirror reflection in daylight. They and ε are means over polarisations. The film is free-standing and has that mean ε, and the sunlight is AM1.5G. The sphere is far smaller than the wavelength, and a value for a range is a mean over photon energy.", "r²SCAN puts the filled d bands of Au too high, so any transitions from them begin too low, in a true metal by some tenths of an eV.", "The lowest plasmon is taken as the first energy at which ε₁ rises through zero with an ε₂ under 2, or under 5 if that zero is sharp. The strongest peak of energy loss can lie far higher. Over 8 eV ε₁ often grazes zero, so the plasmon can be many eV wide, and another zero could have counted. Its energy hasn't been tested against measurement."], "values": {"unscreened_plasma_energy_of_free_electrons_eV": 5.41, "least_unscreened_plasma_energy_over_polarisations_eV": 4.68, "polarisation_of_plasmon_and_onset": "along a", "lowest_plasmon_eV": 10.65, "interband_onset_eV": null, "reflectance_percent": {"450 nm": 65, "550 nm": 71, "633 nm": 72, "650 nm": 72}, "permittivity_at_633_nm": {"ε1": -16, "ε2": 19}, "interband_ε2": {"0.5 eV": 83, "0.75 eV": 74, "1 eV": 52, "1.25 eV": 41, "1.5 eV": 29, "2 eV": 18, "3 eV": 8.3, "5 eV": 4.6}, "plasmonic_quality_−ε1/ε2_at_633_nm": 0.83, "colour_CIELAB": {"L*": 87, "a*": 0, "b*": 5, "C*": 5}, "sunlight_absorbed_by_an_opaque_piece_percent": 27, "daylight_through_a_10_nm_film_percent": 25, "width_of_hyperbolic_range_eV": 0.0, "absorption_of_a_small_sphere_in_water_um2_per_um3": {"400 to 700 nm": 18, "700 to 1350 nm": 3.2}, "mean_interband_ε2_from_800_to_2500_nm": 55}, "structure": {"cell": {"a": 4.525, "b": 5.605, "c": 18.184}, "sites": [["Ca", "2a", 0, 0, 0], ["Au", "4i", 0, 0, 0.1782], ["Au", "4j", 0.5, 0, 0.4235], ["Au", "8l", 0, 0.2593, 0.4004], ["Sn", "4j", 0.5, 0, 0.2687]], "relaxed_in": "r²SCAN", "starting_structure": "a calculated one from the Alexandria database"}, "ground_state": {"method": "r²SCAN", "program": "dft", "energy_above_hull_meV_per_atom": 59, "magnetic_order": "none"}, "notes_on_the_results": {"notes": ["The free electrons' plasma energy is 5.41 eV (6.5 along a, 4.7 along b and 4.9 along c). The plasmon is given for light polarised along a, where the crystal conducts best. With the transitions between bands, the lowest plasmon lies at 10.65 eV, where that polarisation's ε₁ rises through zero and ε₂, with the free electrons' part, is 1.6.", "For light polarised along a, the ε₂ of the transitions between bands is already over 1 at 0.3 eV, the lowest energy that is looked at, so no onset is given. A clear window, in which it stays under 1 just above the plasmon, is looked for only where the plasmon lies under 5 eV.", "At 633 nm, by axis, ε is −18 + 16i along a, −20 + 18i along b and −9.7 + 24i along c. Depending on the polarisation, it reflects 76% along a, 76% along b and 65% along c, a contrast of 11 points.", "The absorption of a small sphere of it in water has no strong, clear peak between 0.5 and 5 eV, but rises to 100 μm² per μm³ by 5 eV. The sphere's plasmon needs ε₁ near −3.5 and a small ε₂.", "The remaining notes are on the crystal's structure and ground state.", "The crystal's relaxation began in space group C2/m with 11 atoms in the primitive cell, and ended within 0.03 Å of the higher symmetry of space group Immm."]}, "run_times": {"this_property": ["r²SCAN single point with independent-particle optics (11 atoms, 256 k-points, 169 bands, k·p interpolation between the k-points): 74 s on 16 vCPUs (AMD EPYC)."]}}